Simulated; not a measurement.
{"formula": "Mn4SnTe8", "space_group": "R-3m", "property": "orbital make-up of the electronic states", "method": {"name": "r²SCAN+rVV10, with Löwdin's projections of the states", "program": "our DFT code", "known_error": "In our tests on 61 crystals, our DFT code and VASP agreed within 0.05 eV on a centre and 1 point on a share nine times in ten, but another choice of orbitals often changes a share by 10 to 60% of itself, and typically moves a centre by 0.1 eV, or by 0.3 for an early metal's d and 0.7 for a metal's p."}, "notes": ["Our DFT code projects the states on free atoms' orbitals, made orthogonal by Löwdin's method, and our own script averages over energy, so counts and shares are approximate.", "A shell's centre is the mean energy of the middle 80% of its filled states, over all its element's atoms, and its marks are the means around their 10% and 90% points. Its count includes its share of the bonds, so a formally empty shell has one too.", "Energies are from the Fermi level, and states are counted down to −12 eV, or −17 for Sn 5s, Sn 5p, Te 5s and Te 5p. A shell may have gaps between its marks, so its centre is a mean and needn't be a level. Weight in a distant band can pull a mark far out, and the centre too.", "Densities of states are of both spins, and are converged to about 5%, except beside narrow peaks and in dips. Those at the Fermi level are averaged over about 0.1 eV, so beside a steep edge they take in its tail.", "The rest of the states lies in shells that aren't named, such as most elements' outer s, or in no orbital, as between the atoms. Most metals' empty p shells aren't projected on, so their neighbours' counts and shares take in part of that weight.", "These states are calculated without spin–orbit coupling, which would split Sn 5p and Te 5p.", "The remaining notes are on the crystal's structure and ground state.", "r²SCAN+rVV10 can give a metal moments that are too large, or that the real one lacks, and can choose the wrong order."], "values": {"filled_shells": {"Mn 3d": {"electrons_per_atom": 5.5, "centre_eV": -3.49, "lower_mark_eV": -4.5, "upper_mark_eV": -1.8}, "Sn 5s": {"electrons_per_atom": 1.7, "centre_eV": -6.52, "lower_mark_eV": -11.2, "upper_mark_eV": -1.0}, "Sn 5p": {"electrons_per_atom": 2.0, "centre_eV": null, "lower_mark_eV": null, "upper_mark_eV": -1.1}, "Te 5s": {"electrons_per_atom": 1.9, "centre_eV": -11.29, "lower_mark_eV": -12.2, "upper_mark_eV": -8.1}, "Te 5p": {"electrons_per_atom": 4.5, "centre_eV": -2.79, "lower_mark_eV": -5.0, "upper_mark_eV": -0.8}}, "states_at_the_fermi_level_per_eV_per_atom": 0.41, "mean_states_per_eV_per_atom_in_ranges_from_the_fermi_level": {"−1.5 to 0 eV": 0.51, "−0.3 to 0 eV": 0.46, "0 to 0.3 eV": 0.35, "0 to 1.5 eV": 0.53}, "shares_at_the_fermi_level_percent": {"Te 5p": 75, "Mn 3d": 15, "Sn 5p": 3, "Sn 5s": 2, "Te 5s": 2, "the rest": 4}, "states_at_the_fermi_level_per_eV_per_atom_of_its_element": {"Mn 3d": 0.2, "Sn 5s": 0.11, "Sn 5p": 0.14, "Te 5s": 0.011, "Te 5p": 0.49}}, "structure": {"cell": {"a": 7.911, "c": 20.911}, "sites": [["Mn", "3a", 0, 0, 0], ["Mn", "9e", 0.5, 0, 0], ["Sn", "3b", 0, 0, 0.5], ["Te", "6c", 0, 0, 0.26], ["Te", "18h", 0.1652, 0.8348, 0.0743]], "relaxed_in": "r²SCAN+rVV10", "starting_structure": "a calculated one from the Alexandria database"}, "ground_state": {"method": "r²SCAN+rVV10", "program": "our DFT code", "energy_above_hull_meV_per_atom": 53, "magnetic_order": "ferromagnetic"}, "notes_on_the_results": {"notes": ["Part of Sn 5p lies far down, among the s bands, which pull its lower mark down to −11.5 eV, and can pull its centre too, which comes out at −4.85 eV, so neither is given as a value.", "Within 1.5 eV of the Fermi level the density of states, per eV and atom and averaged over about 0.1 eV, is highest (0.94) at +1.35 eV. Within 1.5 eV of the Fermi level it is lowest (0.32) at +0.30 eV."]}, "run_times": {"this_property": ["Our DFT code, r²SCAN+rVV10 single point with density of states (13 atoms, 6×6×6 k-mesh, 10×10×10 k-mesh for the density of states, spin-polarised): 3.0 min on 16 vCPUs (Intel Xeon)."]}}